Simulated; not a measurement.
{"title": "Oxidant's insertion, on hydroxylated α-Al₂O₃(0001), with 15.3 bridging OH per nm²: first AlMe₂(OiPr) monomer binds at O–H and loses Me as CH₄; and in this step O₃ enters a C–H bond of the grafted group's OiPr", "sort": "oxidant's insertion", "process": "Steps of this sort occur in a co-reactant's half-cycle of atomic layer deposition. These molecules and this surface are one of many combinations that were calculated for comparison, and need not be a working process.", "equation": "O–AlMe(OiPr)* + O₃ → O–AlMe(OCMe₂–OOOH)*", "notation": "A star marks what is bound to the surface. The atoms before a grafted atom count the surface's hydrogens that its ligands have taken, and it may be bonded to more. Me is methyl and OiPr is isopropoxo.", "surface": "hydroxylated α-Al₂O₃(0001), with 15.3 bridging OH per nm², carrying the product of O–H* + AlMe₂(OiPr) → O–AlMe(OiPr)* + CH₄. Its Al atom is bonded to one O and one OH of the face's own", "molecules": ["AlMe₂(OiPr), isopropoxodimethylaluminium (DMAI)", "O₃, ozone"], "series": [{"series": "on several surfaces: first AlMe₂(OiPr) monomer binds at X–H and loses Me as CH₄; and in this step O₃ enters a C–H bond of the grafted group's OiPr", "what_changes": "the surface", "here": "hydroxylated α-Al₂O₃(0001), with 15.3 bridging OH per nm²"}, {"series": "on hydroxylated α-Al₂O₃(0001), with 15.3 bridging OH per nm²: first AlMe₂(OiPr) monomer binds at O–H and loses Me as CH₄; and in this step O₃ enters a C–H bond of the grafted group's L", "what_changes": "which ligand L reacts", "here": "OiPr"}], "method": {"slab": "The slab was cut from the bulk crystal, with 4 Al–O₃–Al layers, of which the lowest is held. Each outer Al was replaced by three H. Its back is bare and relaxed. The cell has r²SCAN+rVV10's own lattice constants. For this record DFT relaxed all but the 35 held atoms of the slab's 169 (Al₅₀C₄H₃₀O₈₅), in a periodic cell of 12.58 by 12.58 Å at 120° (1.37 nm²) that is 25 Å high.", "dft": "Plane-wave PAW DFT in our DFT code, with a cutoff of 540 eV (around which the plane waves fade out), the Γ point alone, Gaussian smearing of 0.01 eV and a dipole correction. Each gas is one molecule in a box, at the same cutoff. Structures were converged on r²SCAN+rVV10's own forces, to 0.03 eV/Å unless a doubt says otherwise, by our optimiser, in which a learned potential only chooses the next point. Each energy is then a single point with a search for lower electronic states, magnetic ones included. The values in HSE06-D3(BJ), rev-vdW-DF2, RPBE and ωB97M-V are such single points on r²SCAN+rVV10's structures, and not those methods' own minima or saddles. RPBE has no dispersion term, so can put a state that dispersion binds, as it does a large adsorbed molecule, far too high.", "search": "Paths were searched with the potential PET-MAD (PET-MAD-S 1.6, learned from r²SCAN without spin), with D3(BJ) added. From 1 choice of reacting atoms it relaxed 221 poses with the bonds half made, tried to climb from 40 of them to saddles, and drove the bonds from 20 other starts, and found 6 paths, repeats included. A second learned potential made 141 further searches for saddles and relaxed 200 poses of the adsorbed gas. 4 of the lowest paths were then tried in DFT. The record gives one that runs downhill from the gas if there is one, and otherwise the lowest, preferring those without side reactions. Each saddle has a negative curvature in DFT, and was followed down on both sides. A lower path, or another reaction altogether, may exist. Any barrier between the gas and the path's start wasn't searched for in DFT.", "zero_point_terms": "They are harmonic, from the vibrations of 14 atoms at and around the reacting bonds, with all the others held. Each is for r²SCAN+rVV10's own states, and needn't suit a method whose value is between others."}, "known_errors": ["This sort of step hasn't been checked against measurements. Where 17 of our saddles' energies from the gas were set against experiments, mostly for small molecules on silicon and metals, r²SCAN+rVV10 was off by 0.38 eV on average (70% of their mean size), and too low in 16. On the same structures the error was 0.30 eV (55%) in rev-vdW-DF2, 0.28 eV (51%) in RPBE.", "In 97 random steps of this kind, searched with one potential, a second search with twice the tries found a path more than 0.1 eV lower, or one with no barrier, in 16, where barriers averaged 0.9 eV. Three slower ones hadn't ended, and neither search can find a mechanism that wasn't among its routes.", "On our structures, mostly of non-metals, VASP's single points repeated 133 of r²SCAN+rVV10's barriers to 0.008 eV on average (1% of their mean size), and 159 reaction energies to 0.012 eV (1%). A finer k-mesh moved such values by under 0.01 eV on average (under 1%), and by 0.17 eV at most.", "Energies are electronic ones, extrapolated to no smearing, with no zero-point, thermal or entropy terms and no spin–orbit coupling. They hold for this slab and coverage, and the slab's size wasn't varied for this case."], "doubts": ["Ozone is partly a diradical, which one determinant describes poorly, so its barriers are less sure than the others'.", "Some of these results are doubtful; see the notes after them."], "reacting_bonds": {"site_and_mechanism": "at a CH bonded to two C and one O", "bonds_to_form": ["C160–O170", "H166–O172"], "bonds_to_break": ["C160–H166"]}, "outcome": "One saddle was found on the path.", "values": [{"quantity": "barrier", "definition": "The energy of the saddle less that of the adsorbed complex. The path itself starts 0.87 eV above the latter, and no barrier between those two was calculated.", "eV": {"r²SCAN+rVV10": 0.9, "HSE06-D3(BJ)": 0.95, "rev-vdW-DF2": 0.43, "RPBE": 0.41, "ωB97M-V": 1.29}, "agreement": "The slab's 4 methods with dispersion span 0.86 eV, or 96% of r²SCAN+rVV10's value.", "zero_point_term_to_add_eV": {"r²SCAN+rVV10": -0.09}}, {"quantity": "saddle's energy from the gas", "definition": "The energy of the saddle less that of the reactants apart. It's negative where the saddle lies below the gas's level.", "eV": {"r²SCAN+rVV10": -0.49, "HSE06-D3(BJ)": -0.11, "rev-vdW-DF2": -0.46, "RPBE": 0.12, "ωB97M-V": 0.12}, "agreement": "The slab's 4 methods with dispersion disagree on the sign, and span 0.61 eV, or 124% of r²SCAN+rVV10's value. RPBE, without dispersion, has the opposite sign to r²SCAN+rVV10.", "zero_point_term_to_add_eV": {"r²SCAN+rVV10": -0.06}}, {"quantity": "reverse barrier", "definition": "The energy of the saddle less that of the path's end.", "eV": {"r²SCAN+rVV10": 2.11, "HSE06-D3(BJ)": 2.36, "rev-vdW-DF2": 1.78, "RPBE": 1.47, "ωB97M-V": 2.91}, "agreement": "The slab's 4 methods with dispersion span 1.13 eV, or 54% of r²SCAN+rVV10's value.", "zero_point_term_to_add_eV": {"r²SCAN+rVV10": -0.16}}, {"quantity": "adsorption energy, with the surface already a radical", "definition": "The energy of the adsorbed complex less that of the reactants apart. In that state the surface already has unpaired spins, so the gas isn't merely adsorbed. Only places near the reacting sites were searched.", "eV": {"r²SCAN+rVV10": -1.39, "HSE06-D3(BJ)": -1.06, "rev-vdW-DF2": -0.89, "RPBE": -0.29, "ωB97M-V": -1.17}, "agreement": "The slab's 4 methods with dispersion agree on the sign, and span 0.50 eV, or 36% of r²SCAN+rVV10's value. RPBE, without dispersion, has the same sign as r²SCAN+rVV10.", "zero_point_term_to_add_eV": {"r²SCAN+rVV10": 0.03}}, {"quantity": "reaction energy", "definition": "The energy of the path's end less that of the reactants apart. It's negative where the step releases energy. The product is the minimum in which this path ends, and may not be the lowest.", "eV": {"r²SCAN+rVV10": -2.6, "HSE06-D3(BJ)": -2.47, "rev-vdW-DF2": -2.23, "RPBE": -1.35, "ωB97M-V": -2.8}, "agreement": "The slab's 4 methods with dispersion agree on the sign, and span 0.57 eV, or 22% of r²SCAN+rVV10's value. RPBE, without dispersion, has the same sign as r²SCAN+rVV10.", "zero_point_term_to_add_eV": {"r²SCAN+rVV10": 0.1}}, {"quantity": "reaction energy to the lowest product found", "definition": "The same equation's energy, to the lowest product of a separate search over sites and conformers, which a learned potential proposed and DFT relaxed. No path to that product was calculated. This case's series take this value. Its route or site, before it relaxed: at a CH bonded to two C and one O. In it C160 is bonded to O162, O170, C161 and C159; H166 is bonded to O172; O170 is bonded to C160 and O171; O172 is bonded to H166 and O171.", "eV": {"r²SCAN+rVV10": -2.91, "HSE06-D3(BJ)": -2.81, "rev-vdW-DF2": -2.58, "RPBE": -1.66, "ωB97M-V": -3.08}, "agreement": "The slab's 4 methods with dispersion agree on the sign, and span 0.50 eV, or 17% of r²SCAN+rVV10's value. RPBE, without dispersion, has the same sign as r²SCAN+rVV10."}], "rate_constants": {"about": "log₁₀ of rates in s⁻¹ over one saddle at one site, by harmonic transition-state theory. Each takes its method's energies, and r²SCAN+rVV10's quantum vibrations of the atoms that the zero-point terms cover, with those under 50 cm⁻¹ raised to that. The spread is that of the methods with dispersion. It isn't the whole error, since tunnelling, other paths, anharmonic motion and the other atoms' entropy are left out. None is given where a barrier is too low for the theory, or from a molecule that the method binds by under 3kT. They haven't been checked against measurements, and aren't rates of growth or etching.", "tables": [{"of": "From the gas over the saddle. It's for a free site and an ideal gas at 1 Torr, and holds while adsorbed molecules mostly desorb again. None is given where they would mostly fill the site.", "rates": [{"celsius": 200, "log10_per_second": {"r²SCAN+rVV10": null, "HSE06-D3(BJ)": 3.5, "rev-vdW-DF2": null, "RPBE": 1.1, "ωB97M-V": null}}, {"celsius": 300, "log10_per_second": {"r²SCAN+rVV10": null, "HSE06-D3(BJ)": 3.3, "rev-vdW-DF2": null, "RPBE": 1.3, "ωB97M-V": 1.3}}, {"celsius": 400, "log10_per_second": {"r²SCAN+rVV10": null, "HSE06-D3(BJ)": 3.2, "rev-vdW-DF2": null, "RPBE": 1.5, "ωB97M-V": 1.5}}]}, {"of": "From the adsorbed complex over the saddle. The molecule can desorb instead, so this doesn't rank gases by how readily they react.", "rates": [{"celsius": 100, "log10_per_second": {"r²SCAN+rVV10": 1.7, "HSE06-D3(BJ)": 1.1, "rev-vdW-DF2": 8.0, "RPBE": 8.3, "ωB97M-V": -3.6}, "spread_in_decades": 11.6}, {"celsius": 200, "log10_per_second": {"r²SCAN+rVV10": 4.1, "HSE06-D3(BJ)": 3.6, "rev-vdW-DF2": 9.0, "RPBE": 9.2, "ωB97M-V": -0.1}, "spread_in_decades": 9.1}, {"celsius": 300, "log10_per_second": {"r²SCAN+rVV10": 5.6, "HSE06-D3(BJ)": 5.2, "rev-vdW-DF2": 9.7, "RPBE": 9.9, "ωB97M-V": 2.1}, "spread_in_decades": 7.6}, {"celsius": 400, "log10_per_second": {"r²SCAN+rVV10": 6.7, "HSE06-D3(BJ)": 6.3, "rev-vdW-DF2": 10.2, "RPBE": 10.3, "ωB97M-V": 3.7}, "spread_in_decades": 6.5}]}, {"of": "Backwards from the path's end over the saddle.", "rates": [{"celsius": 100, "log10_per_second": {"r²SCAN+rVV10": -12.3, "HSE06-D3(BJ)": -15.7, "rev-vdW-DF2": -7.8, "RPBE": -3.7, "ωB97M-V": -23.2}, "spread_in_decades": 15.4}, {"celsius": 200, "log10_per_second": {"r²SCAN+rVV10": -6.6, "HSE06-D3(BJ)": -9.3, "rev-vdW-DF2": -3.1, "RPBE": 0.2, "ωB97M-V": -15.2}, "spread_in_decades": 12.1}, {"celsius": 300, "log10_per_second": {"r²SCAN+rVV10": -2.9, "HSE06-D3(BJ)": -5.1, "rev-vdW-DF2": 0.0, "RPBE": 2.7, "ωB97M-V": -10.0}, "spread_in_decades": 10.0}, {"celsius": 400, "log10_per_second": {"r²SCAN+rVV10": -0.3, "HSE06-D3(BJ)": -2.2, "rev-vdW-DF2": 2.2, "RPBE": 4.5, "ωB97M-V": -6.3}, "spread_in_decades": 8.5}]}]}, "notes": ["rev-vdW-DF2's values are less sure, since the program warned of the adsorbed complex (changed order).", "RPBE's values are less sure, since the program warned of the adsorbed complex (changed order)."], "states": {"about": "All of these are r²SCAN+rVV10's, unless a key names another method. An atom's number is its place in the cell, and a bonded neighbour is any atom within about 1.3 times the sum of the covalent radii, which at a saddle can be a mere contact. Energies count from the surface before the step, with any arriving gas far away. An imaginary wavenumber is from DFT's curvature along a direction that the optimiser's model gave, so its size is a lower limit. Atoms' moments are Hirshfeld's. A slab's gap and edges are those of the whole thin slab at its k-points, surface states and underside included, so they aren't the material's own. Where a molecule has no bound empty level, its LUMO is a state of its box. The dipole is the whole cell's, and is positive where its positive end is on top.", "in_order": [{"state": "the surface before the step", "is": "a minimum", "lengths_Å": {"C160–H166": 1.1}, "bonded_neighbours_Å": {"C160": "H166 1.10, O162 1.41, C161 1.52, C159 1.53", "H166": "C160 1.10"}, "bader_charges_e": {"C160": 0.64, "H166": -0.03}, "gap_eV": {"r²SCAN+rVV10": 4.88, "HSE06-D3(BJ)": 5.53}, "band_edges_from_the_vacuum_eV": {"r²SCAN+rVV10": {"highest_filled": -5.76, "lowest_empty": -0.88}, "HSE06-D3(BJ)": {"highest_filled": -6.45, "lowest_empty": -0.92}}, "dipole_e_Å": 0.45}, {"state": "the arriving gas", "is": "a molecule of O₃", "bonded_neighbours_Å": {"O170": "O171 1.27", "O172": "O171 1.27"}, "bader_charges_e": {"O170": -0.1, "O172": -0.1}, "moments_muB": {"molecule": 0.0, "O170": 0.34, "O172": -0.34}, "homo_lumo_gap_eV": {"r²SCAN+rVV10": 2.37, "HSE06-D3(BJ)": 4.42}}, {"state": "the adsorbed complex", "is": "a minimum off the path, the lowest that was found with the gas whole, which may lie at another site", "energy_eV": -1.39, "lengths_Å": {"O170–Al154": 1.85, "O171–Al154": 2.72}, "bonded_neighbours_Å": {"Al154": "O121 1.75, O162 1.77, O170 1.85, O114 1.97, O128 2.01", "O170": "O171 1.46, Al154 1.85", "O171": "O172 1.27, O170 1.46"}, "bader_charges_e": {"Al154": 2.58, "O170": -0.73, "O171": 0.07, "sum over the atoms from the gas": -0.89}, "moments_muB": {"cell": -2.0, "C155": -0.7, "O172": -0.5, "O171": -0.4, "O170": -0.11}, "gap_eV": {"r²SCAN+rVV10": 2.04, "HSE06-D3(BJ)": 3.47}, "dipole_e_Å": 0.33, "other_bonds_since_the_reactants": "Al154–O170 formed, and Al154–C155 parted"}, {"state": "the path's start", "is": "a minimum", "energy_eV": -0.51, "lengths_Å": {"C160–O170": 4.35, "H166–O172": 1.98, "C160–H166": 1.12}}, {"state": "the saddle", "is": "a saddle", "energy_eV": -0.49, "lengths_Å": {"C160–O170": 3.87, "H166–O172": 1.51, "C160–H166": 1.19}, "angles_deg": {"H166–C160–O170": 36, "C160–H166–O172": 162}, "imaginary_wavenumber_per_cm": 65, "bonded_neighbours_Å": {"C160": "H166 1.19, O162 1.36, C161 1.52, C159 1.53", "H166": "C160 1.19", "O170": "O171 1.30", "O172": "O171 1.31"}, "bader_charges_e": {"C160": 0.62, "H166": 0.17, "O170": -0.28, "O172": -0.27, "sum over the atoms from the gas": -0.42}, "moments_muB": {"cell": 0.0, "O170": 0.31, "O171": 0.16, "O172": -0.15, "O162": -0.12}, "gap_eV": {"r²SCAN+rVV10": 1.28, "HSE06-D3(BJ)": 2.31}, "dipole_e_Å": 0.42}, {"state": "the path's end", "is": "a minimum", "energy_eV": -2.6, "lengths_Å": {"C160–O170": 1.51, "H166–O172": 0.97, "C160–H166": 3.01}, "bonded_neighbours_Å": {"C160": "O162 1.36, O170 1.51, C161 1.52, C159 1.53", "H166": "O172 0.97", "O170": "O171 1.40, C160 1.51", "O172": "H166 0.97, O171 1.47"}, "bader_charges_e": {"C160": 1.02, "H166": 0.58, "O170": -0.49, "O172": -0.65, "sum over the atoms from the gas": -1.18}, "gap_eV": {"r²SCAN+rVV10": 4.35, "HSE06-D3(BJ)": 5.59}, "dipole_e_Å": 0.52}]}, "structures": {"about": "Positions in Å of the reacting groups and the atoms that hold them, with the vacuum along +z. The slab is periodic in its plane, so two bonded atoms may be printed a cell apart. The minima and saddles are r²SCAN+rVV10's.", "the path's start": "C159 -2.16 5.57 15.78; C160 -0.64 5.55 15.94; C161 -0.18 6.34 17.16; O162 -0.02 6.00 14.78; H166 -0.36 4.48 16.11; O170 -2.02 1.46 15.39; O171 -0.80 1.71 15.66; O172 -0.30 2.76 15.14", "the saddle": "C159 -2.15 5.56 15.77; C160 -0.63 5.40 15.88; C161 -0.08 5.85 17.23; O162 0.02 5.91 14.81; H166 -0.49 4.23 15.85; O170 -2.44 2.03 15.31; O171 -1.26 1.99 15.87; O172 -0.38 2.80 15.34", "the path's end": "C159 -2.24 5.32 15.76; C160 -0.76 4.93 15.79; C161 -0.16 5.04 17.19; O162 -0.07 5.62 14.85; H166 1.86 3.45 15.69; O170 -0.87 3.48 15.40; O171 0.13 2.67 15.94; O172 1.35 2.82 15.15"}, "notes_on_the_results": {"doubts": ["The path's start lies 0.87 eV above the adsorbed complex. No path up to it was converged, so a higher saddle may lie there. Or a much easier way may start from that complex.", "In the adsorbed complex the surface's own atoms have moments of 0.9 μB in all, where they had almost none. So an electron has already passed, or a bond has opened, and any value that counts from that state isn't from the unreacted gas.", "Another proposed path, which might be lower, came to nothing in DFT. It reacted in another way first.", "One of the potential's lowest adsorbed complexes reacted as DFT relaxed it, by this step or another, so there may be a way with no barrier, or a deeper well before the saddle.", "The total spin changes between the reactants apart and the adsorbed complex. The crossing between the spin states wasn't calculated, and may lie higher or slow the step.", "The program warned of the electronic state or energy of the adsorbed complex (changed order)."]}, "run_times": ["search for the lowest product with the learned potential PET-MAD and D3(BJ), 2 runs (172 to 174 atoms): 775 to 1,220 s each on 16 vCPUs (AMD EPYC).", "first guesses at the step's saddles with the learned potential PET-MAD and D3(BJ), 2 runs (172 to 174 atoms): 635 to 1,060 s each on 16 vCPUs (AMD EPYC).", "relaxations with a learned potential, and not DFT, 3 runs (169 to 172 atoms): 44 to 63 s each on one shared H100.", "checks of the proposed structures with the learned potential PET-MAD and D3(BJ), 3 runs (172 to 174 atoms): 35 to 318 s each on 8 vCPUs (AMD EPYC, Intel Xeon).", "r²SCAN+rVV10 relaxation in our DFT code, with the learned potential PET-MAD choosing the steps, 16 runs (154 to 172 atoms): 34 to 1,652 s each on 16 vCPUs (AMD EPYC, Intel Xeon).", "r²SCAN+rVV10 single point in our DFT code, with a search for lower electronic states, 19 runs (154 to 172 atoms): 43 to 561 s each on 16 vCPUs (AMD EPYC, AMD EPYC 9755, Intel Xeon).", "r²SCAN+rVV10 relaxation of a molecule in our DFT code, with the learned potential PET-MAD choosing the steps, 3 runs (3 to 20 atoms): 18 to 55 s each on 8 vCPUs (AMD EPYC).", "r²SCAN+rVV10 single point of a molecule in our DFT code, with a search for lower electronic states, 3 runs (3 to 20 atoms): 31 to 55 s each on 8 vCPUs (AMD EPYC).", "relaxations with the learned potential PET-MAD and D3(BJ) (169 atoms): 256 s on 16 vCPUs (Intel Xeon).", "search for the step's paths with the learned potential PET-MAD and D3(BJ) (172 atoms): 13,236 s on 16 vCPUs (AMD EPYC).", "searches for saddles and their ends with a learned potential, and not DFT, 3 runs (172 atoms): 25 to 343 s each on one shared H100.", "turning groups about their bonds, with no energies: 5 s on 4 vCPUs (AMD EPYC).", "r²SCAN+rVV10 search for saddles and their ends in our DFT code, with the learned potential PET-MAD choosing the steps (172 atoms): 26,784 s on 16 vCPUs (Intel Xeon).", "rev-vdW-DF2 single point in our DFT code, with a search for lower electronic states, 2 runs (169 to 172 atoms): 49 to 65 s each on 16 vCPUs (AMD EPYC).", "RPBE single point in our DFT code, with a search for lower electronic states, 2 runs (169 to 172 atoms): 32 to 46 s each on 16 vCPUs (AMD EPYC).", "HSE06-D3(BJ) single point in our DFT code, with a search for lower electronic states (172 atoms): 16 s on one H100.", "ωB97M-V single point in our DFT code, with a search for lower electronic states (172 atoms): 33 s on one H100.", "rev-vdW-DF2 single point of a molecule in our DFT code, with a search for lower electronic states (3 atoms): 19 s on 8 vCPUs (AMD EPYC).", "RPBE single point of a molecule in our DFT code, with a search for lower electronic states (3 atoms): 10 s on 8 vCPUs (AMD EPYC).", "HSE06-D3(BJ) single point of a molecule in our DFT code, with a search for lower electronic states (3 atoms): 12 s on 8 vCPUs (AMD EPYC).", "ωB97M-V single point of a molecule in our DFT code, with a search for lower electronic states (3 atoms): 31 s on 8 vCPUs (AMD EPYC).", "HSE06-D3(BJ) single point in our DFT code, with a search for lower electronic states (169 atoms): 17 s on one H200.", "ωB97M-V single point in our DFT code, with a search for lower electronic states (169 atoms): 23 s on one H200.", "rev-vdW-DF2 single points on 3 structures in our DFT code, with a search for lower electronic states (172 atoms): 286 s on 16 vCPUs (AMD EPYC).", "RPBE single points on 3 structures in our DFT code, with a search for lower electronic states (172 atoms): 238 s on 16 vCPUs (Intel Xeon 6975P-C).", "HSE06-D3(BJ) single points on 3 structures in our DFT code, with a search for lower electronic states (172 atoms): 56 s on one H100.", "ωB97M-V single points on 3 structures in our DFT code, with a search for lower electronic states (172 atoms): 98 s on one H100.", "r²SCAN+rVV10 force constants by finite differences in our DFT code, 4 runs (169 to 172 atoms): 894 to 5,234 s each on 16 vCPUs (AMD EPYC, AMD EPYC 9755, Intel Xeon, Intel Xeon Platinum 8488C).", "r²SCAN+rVV10 force constants by finite differences in our DFT code (3 atoms): 103 s on 8 vCPUs (AMD EPYC)."]}